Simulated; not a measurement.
{"formula": "C13H14O3S2", "space_group": "P2_1", "property": "band gap", "method": {"name": "HSE06, without phonons or spin–orbit coupling, but for the values that name the coupling", "program": "dft", "known_error": "In our tests on crystals of molecules or rare-gas atoms, HSE06's gap was 2 to 4.6 eV narrower than our G₀W₀'s and 3.8 narrower than one measured band gap, though 0.3 above one edge of absorption."}, "notes": ["Coordinates of k are in the reciprocal axes of the conventional cell."], "structure": {"cell": {"a": 8.469, "b": 5.902, "c": 12.976, "beta": 99.17}, "sites": [["C", "2a", 0.0396, 0, 0.3187], ["C", "2a", 0.0572, 0.2089, 0.3689], ["C", "2a", 0.0693, 0.7945, 0.587], ["C", "2a", 0.1022, 0.3764, 0.6878], ["C", "2a", 0.1527, 0.2531, 0.0086], ["C", "2a", 0.1903, 0.2077, 0.1246], ["C", "2a", 0.2122, 0.6741, 0.5916], ["C", "2a", 0.2265, 0.4639, 0.6423], ["C", "2a", 0.2613, 0.1409, 0.9441], ["C", "2a", 0.3479, 0.7674, 0.5435], ["C", "2a", 0.3878, 0.8785, 0.8314], ["C", "2a", 0.3954, 0.2296, 0.9123], ["C", "2a", 0.4676, 0.0802, 0.8481], ["H", "2a", 0.0278, 0.2114, 0.9799], ["H", "2a", 0.0566, 0.9577, 0.5482], ["H", "2a", 0.1141, 0.2139, 0.7272], ["H", "2a", 0.1134, 0.3089, 0.1664], ["H", "2a", 0.1677, 0.3032, 0.3731], ["H", "2a", 0.164, 0.4365, 0.9996], ["H", "2a", 0.3149, 0.2433, 0.1549], ["H", "2a", 0.3375, 0.3696, 0.6475], ["H", "2a", 0.3264, 0.9428, 0.519], ["H", "2a", 0.3647, 0.6695, 0.4744], ["H", "2a", 0.4155, 0.734, 0.7865], ["H", "2a", 0.4396, 0.398, 0.9344], ["H", "2a", 0.4261, 0.6191, 0.1848], ["H", "2a", 0.4602, 0.757, 0.5979], ["O", "2a", 0.1606, 0.9682, 0.143], ["O", "2a", 0.1839, 0.648, 0.2566], ["O", "2a", 0.345, 0.9929, 0.309], ["S", "2a", 0.1974, 0.8901, 0.2616], ["S", "2a", 0.2254, 0.8713, 0.8946]], "relaxed_in": "r²SCAN+rVV10", "starting_structure": "a measured one from the Crystallography Open Database"}, "values": {"band_gap_eV": 4.29, "gap_type": "indirect, but nearly direct", "valence_top_at": "zone-boundary point k = (0.5, 0, −0.5)", "conduction_bottom_at": "Γ", "least_direct_gap_eV": 4.32, "least_direct_gap_at": "zone-boundary point k = (0.5, 0, 0)", "band_gap_with_spin_orbit_eV": 4.29}, "ground_state": {"method": "r²SCAN+rVV10", "program": "dft", "energy_above_hull_meV_per_atom": 193, "band_gap_eV": 3.53, "magnetic_order": "none"}, "notes_on_the_results": {"notes": ["Spin–orbit coupling doesn't change the gap in r²SCAN on this structure, and so is taken not to change HSE06's."]}, "run_times": {"this_property": ["HSE06 single point with band energies (64 atoms, 12 k-points, bands at 6 k-points): 59 s on 16 vCPUs (Intel Xeon).", "r²SCAN single point, 2 runs (64 atoms): 14 s (18 k-points) and 16 s (72 k-points) on 16 vCPUs.", "r²SCAN single point with band energies, 3 runs (64 atoms, 18 k-points): from 31 s (bands at 11 k-points) to 43 s (bands at 43 k-points) on 16 vCPUs (Intel Xeon), summing to 1.9 min.", "r²SCAN+SOC single point with band energies (64 atoms, 18 k-points, with a search for the band edges over many further k-points): 4.1 min on 16 vCPUs (Intel Xeon).", "Together these used 2.0 vCPU-hours.", "Of these, the runs added for a study of the band edges with spin–orbit coupling (methods run: r²SCAN, r²SCAN+SOC) used 1.7 vCPU-hours.", "A calculation may also rest on runs that weren't added for it."]}}